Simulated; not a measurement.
{"material": "Pt5CdAs", "space_group": "P4/mmm (123)", "method": "Plane-wave PAW DFT in our DFT code, on a perfect, fully ordered crystal, which may really be disordered, or stable only at another pressure or temperature. The main method, r²SCAN, relaxed it at 0 K within its space group, and searched its primitive cell for a lower electronic or magnetic state. Its Fermi surface is in r²SCAN, PBEsol, LAK (the meta-GGA of Lebeda, Aschebrock and Kümmel), HSE06 and r²SCAN with spin–orbit coupling, all from that structure and any moments, with no further search. Spin–orbit coupling is left out unless it's named. The interpolated bands were cut into sheets at a row of energies, for a thermal mean at 295 K, and Chambers's formula was summed over the electrons' semiclassical orbits on them, without magnetic breakdown. Except in any section on phonons, the scattering isn't calculated. Every state is assumed to have either the same mean free path λ or the same relaxation time, whose size then cancels from the weak-field Hall coefficient. In r²SCAN, PBEsol, LAK and HSE06 the sheets are the program's coarser ones, since the run with the usual ones failed. The Hall tensors for assumed scattering in r²SCAN, PBEsol, LAK and HSE06, at 295 K, and any bands' parts of them, come instead from further runs, in which our own code summed the weak-field limit of Chambers's formula over the sheets' triangles, with no orbits. Those sheets were cut at the usual accuracy, though in r²SCAN, PBEsol, LAK and HSE06 without the program's optional refinement.", "definitions": "The Hall tensor R is that of E = (R B) × J, and is negative for electrons. Its mean is a third of its trace. The Hall density is 1/|eR|, from that mean, and counts the carriers only for a single round pocket. ρλ is the resistivity times an equal path, and its mean is that of the mean conductivity. The Hall mobility is the size of the mean R over the mean resistivity, so in an anisotropic metal it mixes directions. It's left out where the anisotropy is extreme, or puts it above the mobility for every choice of axes. The ballistic conductance is per area of the named plane. x lies along a, y in the plane of a and b, and z at right angles to both.", "tests": "Our tests, as shares of a Hall tensor's largest component (or of 0.5e-10 m³/C, if that is more), for assumed scattering: in the main method, finer meshes and sheets moved about 4,000 metals' tensors at 0 K by a median 0.3%, about one in 100 by over 10%, and the worst by 56%. Our own sum over the triangles stands in for the orbits where the usual sheets failed, where ρλ differs over tenfold between directions, or where the tensors at 0 and 295 K lie very far apart. In PBEsol, VASP with BoltzTraP2 repeated 131 cells of up to 8 atoms within a median 2.5% for equal paths and 5% for equal times, though a tenth were over about 20% off, and the worst 73%. The finer settings moved the mean transverse magnetoresistance at 100 T nm by a median 0.3% of itself and up to 20%, where it's over 0.001%. HSE06's k-mesh is twice as coarse as the others', and neither it nor the phonons' meshes were tested.", "lab_check": "Our Hall coefficients missed their lab check, which was fixed beforehand for equal paths. In 15 nonmagnetic compounds at room temperature, two of them silicides and none an aluminide, the main method's differed from the measured ones by a median 59%, with one sign wrong, and 5 of 14 elements' signs were wrong too. For equal times the compounds' differed by 57%, with no sign wrong. With the phonons' own scattering they differed by 39%, with no sign wrong, in the 14 that gave a value. Most of the measurements are of films or were read off figures, and three doubtful ones were left out. Other studies of three of our worst misses, which we looked for only afterwards, differ from those used by up to tenfold and lie nearer to ours, so these figures may overstate our errors up to twofold.", "series": ["Crystals in P4/mmm with 1 As, 1+4 Pt and 1 X in the primitive cell: Hall coefficients"], "doubts": ["Some of these results are doubtful; see the notes after them."], "with_the_phonons'_scattering": "Its phonons weren't calculated, so its stability is unchecked too.", "Hall_coefficient_at_295_K_for_assumed_scattering_1e-10_m3_C": {"r²SCAN": {"equal_mean_free_paths": {"field along a": 6.37, "field along c": 3.28, "mean": 5.34}, "equal_relaxation_times": {"field along a": 2.88, "field along c": 1.31, "mean": 2.36}}, "PBEsol": {"equal_mean_free_paths": {"field along a": 6.61, "field along c": 3.0, "mean": 5.4}, "equal_relaxation_times": {"field along a": 2.98, "field along c": 1.21, "mean": 2.39}}, "LAK": {"equal_mean_free_paths": {"field along a": 6.17, "field along c": 3.55, "mean": 5.29}, "equal_relaxation_times": {"field along a": 2.79, "field along c": 1.4, "mean": 2.32}}, "HSE06": {"equal_mean_free_paths": {"field along a": 5.16, "field along c": 3.79, "mean": 4.71}, "equal_relaxation_times": {"field along a": 2.28, "field along c": 1.38, "mean": 1.98}}, "r²SCAN with spin–orbit coupling": {"equal_mean_free_paths": {"field along a": 7.93, "field along c": 3.72, "mean": 6.53}, "equal_relaxation_times": {"field along a": 5.01, "field along c": 1.1, "mean": 3.71}}}, "its_mean_for_equal_paths": {"sign": "All 5 methods with a value have it positive, though they share that assumption.", "range_across_methods_1e-10_m3_C": 1.82, "as_percent_of_their_mean_size": 33.0}, "from_that_mean": {"r²SCAN": {"sign": "as of holes", "Hall_density_1e22_per_cm3": 1.17, "Hall_density_per_atom": 0.191, "Hall_mobility_for_each_nm_of_path_cm2_V_s": 3.46}, "PBEsol": {"sign": "as of holes", "Hall_density_1e22_per_cm3": 1.15, "Hall_density_per_atom": 0.189, "Hall_mobility_for_each_nm_of_path_cm2_V_s": 3.61}, "LAK": {"sign": "as of holes", "Hall_density_1e22_per_cm3": 1.18, "Hall_density_per_atom": 0.193, "Hall_mobility_for_each_nm_of_path_cm2_V_s": 3.35}, "HSE06": {"sign": "as of holes", "Hall_density_1e22_per_cm3": 1.33, "Hall_density_per_atom": 0.217, "Hall_mobility_for_each_nm_of_path_cm2_V_s": 2.88}, "r²SCAN with spin–orbit coupling": {"sign": "as of holes", "Hall_density_1e22_per_cm3": 0.956, "Hall_density_per_atom": 0.156, "Hall_mobility_for_each_nm_of_path_cm2_V_s": 3.87}}, "by_band_in_r²SCAN_for_equal_paths": {"about": "The bands near the Fermi level, upwards in energy, but for those with next to no part. Two that a screw axis sticks together on a face of the zone count as one.", "bands": [{"percent_of_the_conductivity": 0.1, "part_of_the_mean_Hall_coefficient_1e-10_m3_C": 0.028}, {"percent_of_the_conductivity": 8.6, "part_of_the_mean_Hall_coefficient_1e-10_m3_C": 0.768}, {"percent_of_the_conductivity": 26.5, "part_of_the_mean_Hall_coefficient_1e-10_m3_C": 3.2}, {"percent_of_the_conductivity": 62.3, "part_of_the_mean_Hall_coefficient_1e-10_m3_C": 2.18}, {"percent_of_the_conductivity": 2.5, "part_of_the_mean_Hall_coefficient_1e-10_m3_C": -0.843}]}, "magnetoresistance": {"about": "The rise of the resistivity in a field, in % and to no finer than 0.001, for equal paths. It depends only on the field times the path. A mean is over fields and currents along x, y and z. These values have no lab check.", "transverse_mean": {"r²SCAN": {"100 T nm": 1.9, "1000 T nm": 38.0}, "PBEsol": {"100 T nm": 1.9, "1000 T nm": 38.0}, "LAK": {"100 T nm": 1.9, "1000 T nm": 39.0}, "HSE06": {"100 T nm": 1.7, "1000 T nm": 36.0}, "r²SCAN with spin–orbit coupling": {"100 T nm": 1.3, "1000 T nm": 34.0}}, "longitudinal_mean": {"r²SCAN": {"100 T nm": 0.75, "1000 T nm": 15.0}, "PBEsol": {"100 T nm": 0.73, "1000 T nm": 15.0}, "LAK": {"100 T nm": 0.75, "1000 T nm": 14.0}, "HSE06": {"100 T nm": 0.67, "1000 T nm": 13.0}, "r²SCAN with spin–orbit coupling": {"100 T nm": 0.39, "1000 T nm": 12.0}}, "in_r²SCAN_at_100_T_nm": {"field along x": {"current along x": 0.85, "current along y": 1.6, "current along z": 3.2}, "field along y": {"current along x": 1.6, "current along y": 0.85, "current along z": 3.2}, "field along z": {"current along x": 0.84, "current along y": 0.84, "current along z": 0.54}}}, "Fermi_surface": {"r²SCAN": {"rho_lambda_1e-16_ohm_m2": {"along a": 15.4, "along c": 15.4, "mean": 15.4}, "mean_speed_1e5_m_s": 6.24, "ballistic_conductance_1e15_S_m2": {"(001)": 0.457, "(100)": 0.476, "(110)": 0.479, "(101)": 0.49, "(111)": 0.488}}, "PBEsol": {"rho_lambda_1e-16_ohm_m2": {"along a": 15.3, "along c": 14.3, "mean": 15.0}, "mean_speed_1e5_m_s": 5.66, "ballistic_conductance_1e15_S_m2": {"(001)": 0.486, "(100)": 0.483, "(110)": 0.486, "(101)": 0.503, "(111)": 0.499}}, "LAK": {"rho_lambda_1e-16_ohm_m2": {"along a": 15.5, "along c": 16.5, "mean": 15.8}, "mean_speed_1e5_m_s": 6.59, "ballistic_conductance_1e15_S_m2": {"(001)": 0.431, "(100)": 0.473, "(110)": 0.474, "(101)": 0.48, "(111)": 0.481}}, "HSE06": {"rho_lambda_1e-16_ohm_m2": {"along a": 15.7, "along c": 17.8, "mean": 16.3}, "mean_speed_1e5_m_s": 7.65, "ballistic_conductance_1e15_S_m2": {"(001)": 0.402, "(100)": 0.462, "(110)": 0.464, "(101)": 0.465, "(111)": 0.47}}, "r²SCAN with spin–orbit coupling": {"rho_lambda_1e-16_ohm_m2": {"along a": 16.7, "along c": 17.2, "mean": 16.9}, "mean_speed_1e5_m_s": 5.3, "ballistic_conductance_1e15_S_m2": {"(001)": 0.409, "(100)": 0.434, "(110)": 0.443, "(101)": 0.448, "(111)": 0.45}}}, "at_0_K": {"Hall_coefficient_1e-10_m3_C": {"r²SCAN": {"equal_mean_free_paths": {"field along a": 6.49, "field along c": 3.24, "mean": 5.41}, "equal_relaxation_times": {"field along a": 2.78, "field along c": 1.32, "mean": 2.29}}}, "largest_change_of_a_component_with_finer_meshes_and_sheets_in_r²SCAN": {"equal_mean_free_paths": {"1e-10_m3_C": 0.014, "percent_of_the_largest_component": 0.2}, "equal_relaxation_times": {"1e-10_m3_C": 0.01, "percent_of_the_largest_component": 0.4}}}, "copper_calculated_likewise": {"Hall_coefficient_at_295_K_1e-10_m3_C": {"with_the_phonons'_scattering": {"r²SCAN": -0.399, "PBEsol": -0.389, "RPBE": -0.477}, "equal_mean_free_paths": {"r²SCAN": -0.357, "PBEsol": -0.358, "LAK": -0.35, "HSE06": -0.375}, "equal_relaxation_times": {"r²SCAN": -0.452, "PBEsol": -0.453, "LAK": -0.444, "HSE06": -0.472}}, "transverse_magnetoresistance_at_100_T_nm_percent": {"r²SCAN": 0.027, "PBEsol": 0.027, "LAK": 0.027, "HSE06": 0.028}}, "structure_in_r²SCAN": {"conventional_cell": {"lengths_A": [3.9817, 3.9817, 7.2254], "angles_deg": [90.0, 90.0, 90.0]}, "primitive_vectors_A": [[3.9817, 0.0, 0.0], [0.0, 3.9817, 0.0], [0.0, 0.0, 7.2254]], "fractional_sites": [["Pt", 0.0, 0.0, 0.0], ["Pt", 0.0, 0.5, 0.2866], ["Pt", 0.5, 0.0, 0.2866], ["Pt", 0.0, 0.5, 0.7134], ["Pt", 0.5, 0.0, 0.7134], ["Cd", 0.5, 0.5, 0.0], ["As", 0.0, 0.0, 0.5]]}, "notes_on_the_results": {"doubts": ["In HSE06 the program warned of a possible lower state, with a gap or unpaired spins, though true metals can get that warning too. None was searched for."]}, "run_times": ["r²SCAN relaxation of the crystal, with a search for lower electronic states, in our DFT code (7 atoms): 71 s on 32 vCPUs (AMD EPYC).", "r²SCAN Fermi sheets at 295 K, with their orbits in a magnetic field, in our DFT code, in which at least one calculation stopped for want of memory: 81 s on 16 vCPUs (Intel Xeon).", "r²SCAN Fermi sheets at 295 K, with their orbits in a magnetic field, in our DFT code (7 atoms): 162 s on 16 vCPUs (Intel Xeon).", "r²SCAN Fermi sheets at 0 K, with their orbits in a magnetic field, in our DFT code, 2 runs (7 atoms): 51 to 56 s each on 16 vCPUs (AMD EPYC, Intel Xeon).", "PBEsol Fermi sheets at 295 K, with their orbits in a magnetic field, in our DFT code, in which at least one calculation stopped for want of memory: 57 s on 16 vCPUs (Intel Xeon).", "PBEsol Fermi sheets at 295 K, with their orbits in a magnetic field, in our DFT code (7 atoms): 98 s on 16 vCPUs (Intel Xeon).", "LAK Fermi sheets at 295 K, with their orbits in a magnetic field, in our DFT code, in which at least one calculation stopped for want of memory: 82 s on 16 vCPUs (Intel Xeon).", "LAK Fermi sheets at 295 K, with their orbits in a magnetic field, in our DFT code (7 atoms): 76 s on 16 vCPUs (Intel Xeon).", "HSE06 Fermi sheets at 295 K, with their orbits in a magnetic field, in our DFT code, in which at least one calculation stopped for want of memory: 166 s on 16 vCPUs (Intel Xeon).", "HSE06 Fermi sheets at 295 K, with their orbits in a magnetic field, in our DFT code (7 atoms): 40 s on 16 vCPUs (AMD EPYC).", "r²SCAN with spin–orbit coupling Fermi sheets at 295 K, with their orbits in a magnetic field, in our DFT code (7 atoms): 238 s on 16 vCPUs (Intel Xeon).", "r²SCAN Fermi sheets at 295 K, for the sum over their triangles, in our DFT code (7 atoms): 49 s on 16 vCPUs (Intel Xeon).", "PBEsol Fermi sheets at 295 K, for the sum over their triangles, in our DFT code (7 atoms): 37 s on 16 vCPUs (Intel Xeon).", "LAK Fermi sheets at 295 K, for the sum over their triangles, in our DFT code (7 atoms): 27 s on 16 vCPUs (AMD EPYC).", "HSE06 Fermi sheets at 295 K, for the sum over their triangles, in our DFT code (7 atoms): 30 s on 16 vCPUs (AMD EPYC)."]}